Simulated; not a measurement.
{"formula": "Cs2Ce2SeS3", "space_group": "P3m1", "property": "band gap", "method": {"name": "HSE06, without phonons or spin–orbit coupling", "program": "dft", "known_error": "We have no test on such magnets, and in our tests on 44 magnetic insulators of 3d metals HSE06 missed the measured gap by 0.7 eV on average."}, "notes": ["The least direct gap is taken within one spin.", "The remaining notes are on the crystal's structure and ground state.", "r²SCAN leaves the 4f electron of trivalent Ce at the Fermi level, which can make an insulator a metal. A partly filled 4f shell has several states in r²SCAN, and a calculation can end in one that is up to 0.1 eV per atom above the lowest.", "r²SCAN+rVV10 can choose the wrong magnetic order, or give one to a crystal that really has none."], "values": {"band_gap_eV": 2.95, "gap_type": "indirect, but nearly direct", "valence_top_at": "K", "conduction_bottom_at": "M", "least_direct_gap_eV": 2.96, "least_direct_gap_at": "M"}, "structure": {"cell": {"a": 4.289, "c": 16.176}, "sites": [["Cs", "1a", 0, 0, 0], ["Cs", "1b", "1/3", "2/3", 0.4924], ["Ce", "1c", "2/3", "1/3", 0.246], ["Ce", "1c", "2/3", "1/3", 0.7538], ["Se", "1a", 0, 0, 0.6514], ["S", "1a", 0, 0, 0.3379], ["S", "1b", "1/3", "2/3", 0.1536], ["S", "1b", "1/3", "2/3", 0.8452]], "relaxed_in": "r²SCAN+rVV10", "starting_structure": "a calculated one from the Open Quantum Materials Database"}, "ground_state": {"method": "r²SCAN+rVV10", "program": "dft", "energy_above_hull_meV_per_atom": 2, "band_gap_eV": 0.78, "magnetic_order": "ferrimagnetic"}, "notes_on_the_results": {"notes": ["Both edges belong to the spin of the negative moments.", "The remaining notes are on the crystal's structure and ground state.", "Its opposed Ce moments are equal, as in an antiferromagnet, and it counts as ferrimagnetic only because no symmetry relates their sites."]}, "run_times": {"this_property": ["HSE06 single point with band energies (8 atoms, 36 k-points, bands at 4 k-points, spin-polarised): 2.8 min on 16 vCPUs (Intel Xeon)."]}}